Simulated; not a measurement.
{"formula": "NiRh4Ga3", "space_group": "Pmmm", "property": "orbital make-up of the electronic states", "method": {"name": "r²SCAN, with Löwdin's projections of the states", "program": "our DFT code", "known_error": "In our tests on 61 crystals, our DFT code and VASP agreed within 0.05 eV on a centre and 1 point on a share nine times in ten, but another choice of orbitals often changes a share by 10 to 60% of itself, and typically moves a centre by 0.1 eV, or by 0.3 for an early metal's d and 0.7 for a metal's p."}, "notes": ["Our DFT code projects the states on free atoms' orbitals, made orthogonal by Löwdin's method, and our own script averages over energy, so counts and shares are approximate.", "A shell's centre is the mean energy of the middle 80% of its filled states, over all its element's atoms, and its marks are the means around their 10% and 90% points. Its count includes its share of the bonds, so a formally empty shell has one too.", "Energies are from the Fermi level, and states are counted down to −12 eV, or −17 for Ga 4s and Ga 4p. A shell may have gaps between its marks, so its centre is a mean and needn't be a level. Weight in a distant band can pull a mark far out, and the centre too.", "Densities of states are of both spins, and are converged to about 5%, except beside narrow peaks and in dips. Those at the Fermi level are averaged over about 0.1 eV, so beside a steep edge they take in its tail.", "The rest of the states lies in shells that aren't named, such as most elements' outer s, or in no orbital, as between the atoms. Most metals' empty p shells aren't projected on, so their neighbours' counts and shares take in part of that weight.", "The remaining notes are on the crystal's structure and ground state.", "r²SCAN can give a metal moments that are too large, or that the real one lacks, and can choose the wrong order."], "structure": {"cell": {"a": 2.991, "b": 4.202, "c": 8.429}, "sites": [["Ni", "1a", 0, 0, 0], ["Rh", "1f", 0.5, 0.5, 0], ["Rh", "1h", 0.5, 0.5, 0.5], ["Rh", "2s", 0.5, 0, 0.2528], ["Ga", "1c", 0, 0, 0.5], ["Ga", "2r", 0, 0.5, 0.2417]], "relaxed_in": "r²SCAN", "starting_structure": "a calculated one from the Alexandria database"}, "values": {"filled_shells": {"Ni 3d": {"electrons_per_atom": 8.6, "centre_eV": -2.18, "lower_mark_eV": -4.2, "upper_mark_eV": -0.7}, "Rh 4d": {"electrons_per_atom": 8.4, "centre_eV": -2.93, "lower_mark_eV": -5.3, "upper_mark_eV": -1.1}, "Ga 4s": {"electrons_per_atom": 1.0, "centre_eV": -7.93, "lower_mark_eV": -10.0, "upper_mark_eV": -4.1}, "Ga 4p": {"electrons_per_atom": 2.1, "centre_eV": -4.55, "lower_mark_eV": -8.2, "upper_mark_eV": -1.7}}, "states_at_the_fermi_level_per_eV_per_atom": 0.32, "mean_states_per_eV_per_atom_in_ranges_from_the_fermi_level": {"−1.5 to 0 eV": 0.79, "−0.3 to 0 eV": 0.31, "0 to 0.3 eV": 0.47, "0 to 1.5 eV": 0.47}, "shares_at_the_fermi_level_percent": {"Rh 4d": 58, "Ni 3d": 30, "Ga 4p": 8, "Ga 4s": 1, "the rest": 4}, "states_at_the_fermi_level_per_eV_per_atom_of_its_element": {"Ni 3d": 0.76, "Rh 4d": 0.37, "Ga 4s": 0.01, "Ga 4p": 0.064}}, "ground_state": {"method": "r²SCAN", "program": "our DFT code", "energy_above_hull_meV_per_atom": 13, "magnetic_order": "ferromagnetic"}, "notes_on_the_results": {"notes": ["Within 1.5 eV of the Fermi level the density of states, per eV and atom and averaged over about 0.1 eV, is highest (1.53) at the lower end of that range. Within 1.5 eV of the Fermi level it is lowest (0.29) at −0.10 eV.", "The remaining notes are on the crystal's structure and ground state.", "The crystal lies 13 meV per atom above another structure of this formula, one built by analogy with a form of ErRh₄Ga₃, in space group R-3m."]}, "run_times": {"this_property": ["Our DFT code, r²SCAN single point with density of states (8 atoms, 540 k-points, 2,816-point k-mesh for the density of states, spin-polarised): 61 s on 16 vCPUs (AMD EPYC)."]}}